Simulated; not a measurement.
{"formula": "Ta", "space_group": "Im-3m", "property": "sound speeds, the Debye temperature, and rough estimates of the thermal conductivity", "method": {"name": "Christoffel's equation for sound, starting from the crystal as relaxed in vdW-DF2", "program": "VASP 6.6.1", "run_in": "vdW-DF2", "by_quantity": ["Debye temperature, longitudinal speed of sound, transverse speed of sound: vdW-DF2, from the elastic constants"], "in_general": "The elastic constants, from strained cells in the ground state's own method, give the speeds and the Debye temperature. Cahill's model gives the conductivity of a glass, and Slack's formula a rough one for the crystal, with no scattering calculated and the anharmonicity guessed from Poisson's ratio. In our test on 51 measured crystals, with r²SCAN's elastic constants, Slack's was typically off by a factor of 2.6, either way. The ground state's own program gives the stresses. Our own scripts fit the elastic constants to them, and apply the published formulas."}, "structure": {"cell": {"a": 3.377}, "sites": [["Ta", "2a", 0, 0, 0]], "relaxed_in": "vdW-DF2", "starting_structure": "a measured one from the Crystallography Open Database"}, "values": {"longitudinal_sound_speed_of_a_polycrystal_in_km/s": 4.05, "shear_sound_speed_of_a_polycrystal_in_km/s": 1.88, "Debye_mean_of_the_sound_speeds_in_km/s": 2.11, "highest_sound_speed_in_any_direction_in_km/s": 4.15, "lowest_sound_speed_in_any_direction_in_km/s": 1.65, "acoustic_impedance_of_a_polycrystal_in_MRayl": 63.1, "Debye_temperature_from_the_elastic_constants_in_K": 235, "least_lattice_thermal_conductivity_at_300_K_by_Cahill's_model_in_W/(m_K)": 0.57, "lattice_thermal_conductivity_at_300_K_by_Slack's_formula_in_W/(m_K)": null}, "notes_on_the_results": {"notes": ["Sound, from the elastic constants by VASP's vdW-DF2: in a polycrystal 4.05 km/s lengthwise and 1.88 in shear, from a bulk modulus of 182 GPa, a shear modulus of 55.2 GPa and a density of 15.60 g/cm³. Its acoustic impedance is 63.1 MRayl.", "The three waves' speeds in km/s are 3.91, 2.05 and 2.05 along a. Over all directions they range from 1.65 to 4.15.", "Debye temperature: 235 K, from a mean speed of 2.11 km/s, which is over the single crystal's directions and weights the slowest waves most.", "Cahill's model gives 0.57 W/(m K) at 300 K for the conductivity that its lattice would have as a glass, which is roughly the least that it could have.", "In vdW-DF2 it is a metal, whose electrons carry and scatter heat, so Slack's estimate is left out."]}, "run_times": {"this_calculation": ["The learned potential PET-OMat, finite-difference Hessian to precondition DFT's relaxation, 2 runs (1 atom): 1 s each on 4 vCPUs (AMD EPYC).", "VASP, vdW-DF2 relaxation in a fixed cell for the elastic constants, 2 runs (1 atom, 28×28×28 k-mesh, 1 step): 85 s to 1.7 min each on 16 vCPUs (AMD EPYC).", "Together these used 49 vCPU-minutes."]}}